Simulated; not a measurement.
{"formula": "Hf2MnRh", "space_group": "P4/mmm", "property": "Bader charges", "method": {"name": "r²SCAN, with Bader's analysis of the density", "program": "our DFT code", "known_error": "In our tests on over 100 crystals, our DFT code's and VASP's mean charges of an element differed by 0.01 e in the median, and by about 0.3 e at most, in perchlorates, where our DFT code's match a calculation with all the electrons."}, "notes": ["A Bader charge is not an oxidation state: in a salt it's usually smaller, and in an alloy it also counts how the atoms share the space.", "Our own script averages the atoms' charges, and gives any maximum of the density on a bond between two like atoms of a non-metal or metalloid to those atoms.", "Electrons between the atoms, as in an electride, count as an atom's unless the density has a maximum there.", "The values leave out spin–orbit coupling."], "caution": "The crystal's structure or ground state is in some doubt; see the notes after the results.", "structure": {"cell": {"a": 4.498, "c": 3.237}, "sites": [["Hf", "2e", 0, 0.5, 0.5], ["Mn", "1a", 0, 0, 0], ["Rh", "1c", 0.5, 0.5, 0]], "relaxed_in": "r²SCAN", "starting_structure": "a calculated one from the Open Quantum Materials Database"}, "values": {"mean_charges_e": {"Hf": 1.4, "Mn": -0.92, "Rh": -1.88}, "mean_basin_volumes_Å3": {"Hf": 13.7, "Mn": 16.6, "Rh": 21.6}}, "ground_state": {"method": "r²SCAN", "program": "our DFT code", "energy_above_hull_meV_per_atom": 59, "magnetic_order": "none"}, "notes_on_the_results": {"notes": ["The remaining notes are on the crystal's structure and ground state.", "Another structure of this formula, one from OQMD in space group P4/mmm too but with its atoms arranged differently, lies 55 meV per atom below the crystal."]}, "run_times": {"this_property": ["Our DFT code, r²SCAN single point with Bader charges (4 atoms, 3,146 k-points): 43 s on 4 vCPUs (Intel Xeon)."]}}